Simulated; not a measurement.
{"material": "CuPd(110) on BaO-ended BaSnO₃(001) (cubic perovskite structure)", "family": "metal films on oxides and halides", "design": {"metal": "CuPd(110)", "substrate": "BaSnO3(001):BaO"}, "interface": "CuPd(110) on BaO-ended BaSnO₃(001) (cubic perovskite structure)", "metal_structure": "caesium chloride", "model": "A clean film on a clean face, at 0 K. It is strained to a common cell with at least six of its atoms to a layer, and never to a smaller one or a multiple of that, even where the two lattices match, so it usually meets the face at many different sites. The work of adhesion is the work to part them, or twice the metal's surface energy if that is less. The contact angle follows from it by the Young–Dupré equation.", "method": "r²SCAN+rVV10 with PAW at 450 eV, in the DFT code. The learned potential PET-MAD searched for the face's reconstruction and the film's placing, and DFT relaxed the lowest that it found, with the ceramic's lower half held and the film's outer layers rigid. There is no dipole correction. Each material's crystal and surface energy, and an insulator's band edges, were calculated once beforehand, and aren't among this design's timed runs.", "check_against_measurements": {"summary": "The work of adhesion was compared with published wetting, mostly read at second hand (Harding 1970, Ogino 1973, Li 1992, Gladkikh 2015, and others). Nearly all is of liquid drops, whose works were divided by 0.78, the median ratio of the liquids' measured tensions to the calculated surface energies. On 46 pairs, changes were 0.73 J/m² off, against 0.84 for predicting none, but changes of substrate alone were no better than predicting none, and Fe, Co and Ni on silica came out about 1 J/m² too low. So the least change is supported only for a change of metal. A single contact angle, fitted to all pairs, does better, at 0.60. Pairs that reacted in the laboratory were left out, though some are allowed here, such as Ti on MgO. The angle was not scored, and the height and the barrier are unchecked. Three pairs that were found later, on Y₂O₃ and BaTiO₃, were missed by 0.4 to 0.6 J/m², and leave those figures nearly as they are. Only 16 of the listed crystals were compared, so the rest are unchecked, as are films of Sb, Bi and compounds.", "properties": {"work of adhesion": {"bar": "missed, with an error in a change of 0.73 J/m² where at most 0.45 was allowed, and 73% of signs right where 80% were needed", "least_change_taken_as_resolved": "0.8 J/m²"}}, "failed": {"a work of adhesion's change between two substrates": "an error in a change of 0.68 J/m², against a bar of 0.45 and 0.60 for predicting no change"}}, "warnings": ["A barrier below about 1 eV may be no barrier at all, since r²SCAN's Fermi level stops near its own conduction edge, which lies up to 0.8 eV below HSE06's.", "The film is perfectly ordered, and none of its elements is let gather at a face. Its contact angle is only formal."], "work_of_adhesion_J_per_m2": 0.86, "work_to_part_J_per_m2": 0.86, "work_to_part_before_sides_relax_J_per_m2": 1.17, "work_to_part_by_PET_MAD_J_per_m2": 0.53, "given_back_as_sides_relax_J_per_m2": {"film": 0.25, "ceramic": 0.06}, "contact_angle_degrees": 124, "metal_surface_energy_J_per_m2": 1.95, "ceramic_surface_energy_mean_of_both_faces_J_per_m2": 1.4, "first_layer_above_highest_ceramic_atom_angstrom": 2.42, "first_layer_to_nearest_ceramic_atom": {"Cu–Ba": {"least_angstrom": 2.91, "mean_angstrom": 3.08, "film_atoms": 4, "film_atoms_near_the_least": 4, "near_means_within_angstrom": 0.35}, "Cu–O": {"least_angstrom": 2.08, "mean_angstrom": 2.78, "film_atoms": 4, "film_atoms_near_the_least": 2, "near_means_within_angstrom": 0.35}, "Cu–Sn": {"least_angstrom": 4.19, "mean_angstrom": 4.71, "film_atoms": 4, "film_atoms_near_the_least": 2, "near_means_within_angstrom": 0.35}, "Pd–Ba": {"least_angstrom": 3.11, "mean_angstrom": 3.29, "film_atoms": 4, "film_atoms_near_the_least": 4, "near_means_within_angstrom": 0.35}, "Pd–O": {"least_angstrom": 2.94, "mean_angstrom": 3.15, "film_atoms": 4, "film_atoms_near_the_least": 2, "near_means_within_angstrom": 0.35}, "Pd–Sn": {"least_angstrom": 4.83, "mean_angstrom": 4.98, "film_atoms": 4, "film_atoms_near_the_least": 4, "near_means_within_angstrom": 0.35}}, "in_the_top_angstrom_of_a_cell_of_the_bare_face": "1 O and 1 Ba", "area_angstrom2": 50.9, "film_principal_strains": [0.0414, -0.0182], "angle_as_laid_between_film_shortest_in_plane_bond_and_face_shortest_repeat_degrees": 11.3, "k_mesh": [5, 3, 1], "electron_barrier_with_HSE06_edges_eV": 0.22, "ceramic_HSE06_gap_on_its_mesh_eV": 2.64, "barrier_range_over_the_middle_atoms_eV": 0.55, "barrier_definition": "The bulk's HSE06 conduction edge, lined up on the electrostatic potential at the slab's middle atoms, less the slab's r²SCAN+rVV10 Fermi level. The range is the span of those atoms' line-ups. That span is between single sites of a thin, relaxed slab, and isn't the mean's error. In 173 test designs the innermost atoms alone moved the mean by at most about 0.25 eV.", "bulk_HSE06_and_r2SCAN_edges_seconds_on_16_CPUs": 5, "crystals": ["CuPd is indexed in Pm-3m, with a = 2.966 Å, as DFT relaxed it. It started from the Crystallography Open Database's entry 9008813, which PET-MAD relaxed first."], "structure_relaxed_by_PET_MAD": {"cell_angstrom": [[4.118, 4.118, 0.0], [-8.237, 4.118, 0.0], [0.0, 0.0, 26.126]], "elements": ["Ba", "Ba", "Ba", "O", "O", "O", "Sn", "Sn", "Sn", "O", "O", "O", "O", "O", "O", "Ba", "Ba", "Ba", "O", "O", "O", "Sn", "Sn", "Sn", "O", "O", "O", "O", "O", "O", "Pd", "Pd", "Pd", "Pd", "Cu", "Cu", "Cu", "Cu", "Pd", "Pd", "Pd", "Pd", "Cu", "Cu", "Cu", "Cu", "Pd", "Pd", "Pd", "Pd", "Cu", "Cu", "Cu", "Cu", "Pd", "Pd", "Pd", "Pd", "Cu", "Cu", "Cu", "Cu"], "positions_angstrom": [[-4.151, 4.148, 11.547], [0.002, -0.001, 11.459], [0.028, 4.088, 11.547], [-1.995, 1.991, 11.796], [-2.129, 6.244, 11.794], [-6.169, 6.181, 11.658], [-2.056, 2.057, 9.619], [-2.06, 6.18, 9.619], [2.061, 2.06, 9.605], [-4.117, 2.059, 9.7], [-4.104, 6.166, 9.592], [-0.011, 2.072, 9.599], [-2.056, 4.118, 9.7], [-6.163, 4.106, 9.596], [2.05, 4.132, 9.596], [-4.118, 4.118, 7.528], [0.0, 0.0, 7.528], [0.0, 4.118, 7.528], [-2.059, 2.059, 7.528], [-2.059, 6.178, 7.528], [2.059, 2.059, 7.528], [-2.059, 2.059, 5.517], [-2.059, 6.177, 5.517], [-6.177, 6.177, 5.517], [0.0, 6.177, 5.5], [-4.118, 6.177, 5.5], [0.0, 2.059, 5.5], [-2.059, 4.118, 5.5], [-6.177, 4.118, 5.5], [2.06, 4.118, 5.5], [-5.172, 7.174, 14.312], [-8.251, 10.251, 14.429], [-3.136, 9.212, 14.336], [-6.209, 12.324, 14.429], [-2.484, 6.572, 13.745], [-5.773, 9.862, 13.738], [-0.579, 8.736, 14.447], [-3.615, 11.769, 14.446], [-3.56, 5.657, 16.378], [-6.649, 8.747, 16.378], [-1.615, 7.604, 16.381], [-4.701, 10.692, 16.384], [-4.137, 8.171, 16.411], [-7.268, 11.317, 16.475], [-2.069, 10.241, 16.415], [-9.229, 9.159, 16.472], [-5.112, 7.099, 18.528], [-8.201, 10.187, 18.528], [-3.053, 9.158, 18.528], [-6.142, 12.247, 18.528], [-2.538, 6.584, 18.528], [-5.627, 9.673, 18.528], [-0.479, 8.643, 18.528], [-3.568, 11.732, 18.528], [-3.568, 5.554, 20.626], [-6.656, 8.643, 20.626], [-1.509, 7.614, 20.626], [-4.597, 10.702, 20.626], [-4.083, 8.128, 20.626], [-7.171, 11.217, 20.626], [-2.023, 10.187, 20.626], [-9.23, 9.158, 20.626]]}, "structure_relaxed_by_DFT": {"cell_angstrom": [[4.118, 4.118, 0.0], [-8.237, 4.118, 0.0], [0.0, 0.0, 26.126]], "elements": ["Ba", "Ba", "Ba", "O", "O", "O", "Sn", "Sn", "Sn", "O", "O", "O", "O", "O", "O", "Ba", "Ba", "Ba", "O", "O", "O", "Sn", "Sn", "Sn", "O", "O", "O", "O", "O", "O", "Pd", "Pd", "Pd", "Pd", "Cu", "Cu", "Cu", "Cu", "Pd", "Pd", "Pd", "Pd", "Cu", "Cu", "Cu", "Cu", "Pd", "Pd", "Pd", "Pd", "Cu", "Cu", "Cu", "Cu", "Pd", "Pd", "Pd", "Pd", "Cu", "Cu", "Cu", "Cu"], "positions_angstrom": [[-4.148, 4.151, 11.538], [0.004, 0.004, 11.466], [0.033, 4.087, 11.538], [-1.991, 1.982, 11.75], [-2.136, 6.245, 11.75], [-6.168, 6.186, 11.62], [-2.056, 2.056, 9.626], [-2.062, 6.18, 9.625], [2.062, 2.061, 9.592], [-4.119, 2.059, 9.665], [-4.106, 6.169, 9.562], [-0.009, 2.07, 9.568], [-2.06, 4.118, 9.664], [-6.166, 4.109, 9.568], [2.05, 4.13, 9.562], [-4.118, 4.118, 7.528], [0.0, 0.0, 7.528], [0.0, 4.118, 7.528], [-2.059, 2.059, 7.528], [-2.059, 6.178, 7.528], [2.059, 2.059, 7.528], [-2.059, 2.059, 5.517], [-2.059, 6.177, 5.517], [-6.177, 6.177, 5.517], [0.0, 6.177, 5.5], [-4.118, 6.177, 5.5], [0.0, 2.059, 5.5], [-2.059, 4.118, 5.5], [-6.177, 4.118, 5.5], [2.06, 4.118, 5.5], [-5.192, 7.16, 14.214], [-8.258, 10.254, 14.309], [-3.132, 9.222, 14.249], [-6.218, 12.329, 14.307], [-2.504, 6.597, 13.771], [-5.758, 9.843, 13.771], [-0.584, 8.726, 14.358], [-3.623, 11.771, 14.358], [-3.589, 5.673, 16.264], [-6.678, 8.762, 16.266], [-1.637, 7.628, 16.271], [-4.723, 10.714, 16.27], [-4.169, 8.189, 16.301], [-7.29, 11.333, 16.351], [-2.096, 10.265, 16.314], [-9.265, 9.189, 16.347], [-5.11, 7.09, 18.393], [-8.198, 10.178, 18.393], [-3.05, 9.149, 18.393], [-6.139, 12.237, 18.393], [-2.536, 6.575, 18.393], [-5.624, 9.663, 18.393], [-0.477, 8.634, 18.393], [-3.565, 11.722, 18.393], [-3.565, 5.545, 20.49], [-6.654, 8.634, 20.49], [-1.506, 7.604, 20.49], [-4.595, 10.693, 20.49], [-4.08, 8.119, 20.49], [-7.169, 11.208, 20.49], [-2.021, 10.178, 20.49], [-9.228, 9.149, 20.49]]}, "run_times": ["search of a film's placings with PET-MAD (62 atoms): 56 s on 16 vCPUs (AMD EPYC).", "r²SCAN+rVV10 relaxation of a slab, 5 runs (30 to 62 atoms): 53 to 424 s each on 16 vCPUs (AMD EPYC).", "r²SCAN+rVV10 levels of a slab (62 atoms): 69 s on 16 vCPUs (AMD EPYC)."]}